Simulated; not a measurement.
{"formula": "Ag3SbS4", "space_group": "Pmn2_1", "property": "Mössbauer parameters", "of": {"nucleus": "121Sb"}, "method": {"name": "r²SCAN", "program": "dft", "known_error": "In our tests its isomer shifts missed 16 measured ones by 0.5 mm/s on average, and its quadrupole couplings missed 83 measured ones of various elements, three of them Sb's, by 10% in the median."}, "notes": ["The parameters are for atoms at rest. Velocities are for the γ ray of 37.13 keV. The coupling is eQVzz, for the ground level's tabulated quadrupole moment Q of −543 mb (Stone, IAEA, INDC(NDS)-0833, 2021).", "The isomer shift is against InSb, from the density at the nucleus by a straight line that is fitted to the measured shifts of 16 sites. In our tests that line put InSb itself at +0.47 mm/s, and not at zero. How well it ranks similar crystals hasn't been tested.", "Spin–orbit coupling is left out, which can move the gradients at and beside Sb. In our tests it moved some heavy elements' by next to nothing, and Bi's in Bi₂Se₃ by over half.", "Where the asymmetry is near 1, the signs and Vzz's axis say little.", "The remaining notes are on the crystal's structure and ground state.", "r²SCAN puts Cu's and Ag's filled d levels too high, so such a compound's gap is typically 0.6 to 1.1 eV too narrow, and can close."], "values": {"sites": {"Sb": {"isomer_shift_mm_per_s": 1.5, "quadrupole_coupling_mm_per_s": 0.27, "Vzz_1e21_V_per_m2": -0.63, "asymmetry": 0.92, "Vzz_axis": "at 26° to its shortest bond (to S)"}}}, "structure": {"cell": {"a": 8.063, "b": 7.106, "c": 6.762}, "sites": [["Ag", "2a", 0, 0.1532, 0], ["Ag", "4b", 0.2424, 0.3209, 0.4792], ["Sb", "2a", 0, 0.8233, 0.4928], ["S", "2a", 0, 0.1339, 0.6206], ["S", "2a", 0, 0.8206, 0.1428], ["S", "4b", 0.2404, 0.6618, 0.6065]], "relaxed_in": "r²SCAN", "starting_structure": "a calculated one from the Open Quantum Materials Database"}, "ground_state": {"method": "r²SCAN", "program": "dft", "energy_above_hull_meV_per_atom": 9, "magnetic_order": "none"}, "notes_on_the_results": {"notes": ["By Löwdin's projections, Sb's valence shell holds 1.40 s and 2.45 p electrons, of which the p orbital along the axis of Vzz holds 0.82 electrons, and the two across it 0.82 each on average. These counts move charge from anions to cations, so they compare only between sites with like neighbours, and to about 0.03 electron. In our tests an imbalance of under 0.2 electron followed the gradient poorly. In a few test crystals an s electron was worth about −19 mm/s of shift, and a p electron +1."]}, "run_times": {"this_property": ["r²SCAN single point with electric field gradients (16 atoms, 96 k-points): 19 s on 4 vCPUs (AMD EPYC).", "r²SCAN single point (16 atoms, 96 k-points): 47 s on 4 vCPUs (AMD EPYC).", "Together these used 4.4 vCPU-minutes."]}}